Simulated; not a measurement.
{"formula": "CaLaFeSbO6", "space_group": "P1", "property": "band gap and magnetic moments under pressure", "method": {"name": "r²SCAN+U (U = 2.5 eV on Fe), from cells of slightly less and more volume with the shape and atoms relaxed, at 0 K", "program": "dft", "known_error": "In our tests of r²SCAN on nine mostly stiff crystals without moments, the gap's dE/d ln V was on average 1.0 eV from the measured one and its dE/dP 7 meV per GPa, though a soft crystal's error per GPa can be many times that, and those tests say nothing of a magnet's slopes."}, "notes": ["The slopes leave out spin–orbit coupling, which can change them.", "The remaining notes are on the crystal's structure and ground state.", "In our tests on oxides, the gap in r²SCAN with a U missed measured ones by 0.5 eV on average, and was about as often too wide as too narrow.", "r²SCAN+U can choose the wrong magnetic order, or give one to a crystal that really has none."], "values": {"gap_slope_with_pressure_meV_per_GPa": 11.8, "gap_slope_with_log_volume_eV": -1.73, "least_direct_gap_slope_with_log_volume_eV": -1.73, "log_moment_slope_with_log_volume": 0.03, "hydrostatic_bulk_modulus_GPa": 146}, "structure": {"cell": {"a": 5.555, "b": 5.691, "c": 8.011, "alpha": 90.35, "beta": 90.38, "gamma": 91.66}, "sites": [["Ca", "1a", 0, 0, 0], ["Ca", "1a", 0.4909, 0.3951, 0.4963], ["La", "1a", 0.0164, 0.903, 0.4952], ["La", "1a", 0.5282, 0.4922, 0.9955], ["Fe", "1a", 0.0116, 0.4474, 0.2477], ["Fe", "1a", 0.5119, 0.9473, 0.7467], ["Sb", "1a", 0.0128, 0.4461, 0.7458], ["Sb", "1a", 0.5088, 0.9494, 0.245], ["O", "1a", 0.1054, 0.411, 0.9843], ["O", "1a", 0.208, 0.1707, 0.6902], ["O", "1a", 0.2272, 0.1438, 0.2922], ["O", "1a", 0.305, 0.6474, 0.6974], ["O", "1a", 0.3141, 0.6569, 0.2977], ["O", "1a", 0.4106, 0.9192, 0.0079], ["O", "1a", 0.5991, 0.9827, 0.4839], ["O", "1a", 0.7108, 0.2373, 0.1976], ["O", "1a", 0.7257, 0.2396, 0.7941], ["O", "1a", 0.7947, 0.7578, 0.1978], ["O", "1a", 0.8252, 0.7278, 0.8039], ["O", "1a", 0.908, 0.4774, 0.5096]], "relaxed_in": "r²SCAN+U (U = 2.5 eV on Fe)", "starting_structure": "a calculated one from the Materials Project"}, "ground_state": {"method": "r²SCAN+U", "program": "dft", "energy_above_hull_meV_per_atom": 21, "band_gap_eV": 2.21, "band_gap_with_spin_orbit_eV": 2.22, "magnetic_order": "antiferromagnetic"}, "notes_on_the_results": {"notes": ["With 2% less and more volume (steps of 0.02 in ln V), and the shape and atoms relaxed, in the same magnetic order, the pressure changes by +3.06 and −2.77 GPa, which is a bulk modulus of 146 GPa. Each 1% of volume changes a by 0.27%, b by 0.32% and c by 0.42%, and the angles too.", "The r²SCAN+U gap changes by +38 meV when squeezed and by −31 meV when stretched, so dE/d ln V is −1.73 eV and dE/dP is 11.8 meV per GPa.", "The gap stays direct, so the least direct gap has nearly the same slope.", "The integral of the spin density's size, which is 0.40 μB per atom, changes by −0.05% when squeezed and by +0.05% when stretched, so d ln m/d ln V is 0.03."]}, "run_times": {"this_property": ["r²SCAN+U relaxation in a fixed cell, 11 runs (40 atoms, 90 k-points, spin-polarised): from 4.2 min (4 steps) to 10 min (6 steps) on 16 vCPUs (AMD EPYC), summing to 65 min.", "r²SCAN+U single point with band energies, 3 runs (40 atoms, 90 k-points, bands at 61 k-points, spin-polarised): 2.9 to 3.2 min each on 16 vCPUs (AMD EPYC), summing to 9.2 min.", "Together these used 20 vCPU-hours."]}}